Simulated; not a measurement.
{"series": "decomposition of an adsorbed fragment, as the reaction changes (crystal: Ge; face: (001)-2×1; cover of the other sites: none; bridging the two atoms of one dimer (Ge and Ge))", "what_changes": "the reaction", "about": "These values are gathered from the members' own records, and the series may have further members that aren't given here. A pair of members is compared in the methods that have both. The methods disagree on it if two put it in opposite orders, each by more than any stated margin, and it's otherwise too close to tell if one is within that margin. Signs are counted likewise. A percentage is null where the mean size is within the margin. Agreement between methods doesn't show that they're right.", "quantities": [{"quantity": "the barrier from the lowest earlier minimum on the surface to the saddle, in eV", "methods_and_checks": ["Plane-wave PAW DFT on slabs in the DFT code, with no zero-point terms. A learned potential proposed the structures, r²SCAN+rVV10 converged them, and any other method is a single point on those. This sort of step missed our check against measurements. Against a barrier that we estimated from the measured lifetime of SiH₃ on Si(001) and an assumed prefactor, with zero-point terms added and the lowest of our mechanisms, r²SCAN+rVV10 was 0.34 eV too low (36% of its size). On the same structures the error was 0.34 eV (37%) in HSE06-D3(BJ), 0.53 eV (56%) in rev-vdW-DF2, 0.40 eV (43%) in RPBE. RPBE has no dispersion term, so can put a state that dispersion binds, as it does a large adsorbed molecule, far too high. The methods' agreement is therefore also counted without it."], "members": [{"member": "AsH* → As* + H*", "r²SCAN+rVV10": 1.05, "HSE06-D3(BJ)": 1.21, "rev-vdW-DF2": 1.02, "RPBE": 1.07}, {"member": "BCl* → B* + Cl*", "r²SCAN+rVV10": 1.27, "HSE06-D3(BJ)": 1.23, "rev-vdW-DF2": 1.08, "RPBE": 1.19}, {"member": "BH* → B* + H*", "r²SCAN+rVV10": 1.9, "HSE06-D3(BJ)": 1.92, "rev-vdW-DF2": 1.64, "RPBE": 1.69}, {"member": "CH₂* → CH* + H*", "note": "Its own record lists a doubt.", "r²SCAN+rVV10": 2.53, "HSE06-D3(BJ)": 2.74, "rev-vdW-DF2": 2.43, "RPBE": 2.49}, {"member": "GaCH₃* → Ga* + CH₃*", "note": "Its own record says why its value may be off, so it's left out here."}, {"member": "GeH₂* → GeH* + H*", "r²SCAN+rVV10": 0.98, "HSE06-D3(BJ)": 1.14, "rev-vdW-DF2": 0.77, "RPBE": 0.88}, {"member": "NH* → N* + H*", "note": "Other bonds changed too, so its value isn't this step's."}, {"member": "PH* → P* + H*", "note": "Its own record lists a doubt.", "r²SCAN+rVV10": 1.24, "HSE06-D3(BJ)": 1.32, "rev-vdW-DF2": 1.06, "RPBE": 1.08}, {"member": "SbH* → Sb* + H*", "r²SCAN+rVV10": 0.75, "HSE06-D3(BJ)": 0.88, "rev-vdW-DF2": 0.75, "RPBE": 0.78}, {"member": "SiCl₂* → SiCl* + Cl*", "r²SCAN+rVV10": 0.85, "HSE06-D3(BJ)": 0.91, "rev-vdW-DF2": 0.66, "RPBE": 0.74}, {"member": "SiH₂* → SiH* + H*", "r²SCAN+rVV10": 1.35, "HSE06-D3(BJ)": 1.48, "rev-vdW-DF2": 1.17, "RPBE": 1.27}, {"member": "SnH₂* → SnH* + H*", "r²SCAN+rVV10": 0.47, "HSE06-D3(BJ)": 0.54, "rev-vdW-DF2": 0.33, "RPBE": 0.42}], "agreement": {"margin": 0.03, "all methods but RPBE": {"on_each_member's_sign": {"agree": 10, "disagree": 0}, "on_each_pair's_order": {"agree": 41, "disagree": 1, "too_close_to_tell": 3}}, "all methods": {"on_each_member's_sign": {"agree": 10, "disagree": 0}, "on_each_pair's_order": {"agree": 40, "disagree": 2, "too_close_to_tell": 3}}, "HSE06-D3(BJ) against r²SCAN+rVV10": {"on_each_member's_sign": {"agree": 10, "disagree": 0}, "on_each_pair's_order": {"agree": 42, "disagree": 0, "too_close_to_tell": 3}, "mean_difference": 0.098, "mean_absolute_difference_as_percent_of_the_mean_size": 8.6, "mean_absolute_difference_in_changes_between_members_as_percent_of_their_mean_size": 13.1}, "rev-vdW-DF2 against r²SCAN+rVV10": {"on_each_member's_sign": {"agree": 10, "disagree": 0}, "on_each_pair's_order": {"agree": 42, "disagree": 1, "too_close_to_tell": 2}, "mean_difference": -0.148, "mean_absolute_difference_as_percent_of_the_mean_size": 11.9, "mean_absolute_difference_in_changes_between_members_as_percent_of_their_mean_size": 13.9}, "RPBE against r²SCAN+rVV10": {"on_each_member's_sign": {"agree": 10, "disagree": 0}, "on_each_pair's_order": {"agree": 42, "disagree": 1, "too_close_to_tell": 2}, "mean_difference": -0.078, "mean_absolute_difference_as_percent_of_the_mean_size": 7.1, "mean_absolute_difference_in_changes_between_members_as_percent_of_their_mean_size": 13.0}}}, {"quantity": "the largest rise on the whole way from the reactants to the products, any desorption included, in eV", "methods_and_checks": ["Plane-wave PAW DFT on slabs in the DFT code, with no zero-point terms. A learned potential proposed the structures, r²SCAN+rVV10 converged them, and any other method is a single point on those. This sort of step missed our check against measurements. Against a barrier that we estimated from the measured lifetime of SiH₃ on Si(001) and an assumed prefactor, with zero-point terms added and the lowest of our mechanisms, r²SCAN+rVV10 was 0.34 eV too low (36% of its size). On the same structures the error was 0.34 eV (37%) in HSE06-D3(BJ), 0.53 eV (56%) in rev-vdW-DF2, 0.40 eV (43%) in RPBE. RPBE has no dispersion term, so can put a state that dispersion binds, as it does a large adsorbed molecule, far too high. The methods' agreement is therefore also counted without it."], "members": [{"member": "AsH* → As* + H*", "r²SCAN+rVV10": 1.05, "HSE06-D3(BJ)": 1.21, "rev-vdW-DF2": 1.02, "RPBE": 1.07}, {"member": "BCl* → B* + Cl*", "r²SCAN+rVV10": 1.27, "HSE06-D3(BJ)": 1.23, "rev-vdW-DF2": 1.08, "RPBE": 1.19}, {"member": "BH* → B* + H*", "r²SCAN+rVV10": 1.9, "HSE06-D3(BJ)": 1.92, "rev-vdW-DF2": 1.64, "RPBE": 1.69}, {"member": "CH₂* → CH* + H*", "note": "Its own record lists a doubt.", "r²SCAN+rVV10": 2.53, "HSE06-D3(BJ)": 2.74, "rev-vdW-DF2": 2.43, "RPBE": 2.49}, {"member": "GaCH₃* → Ga* + CH₃*", "note": "Its own record says why its value may be off, so it's left out here."}, {"member": "GeH₂* → GeH* + H*", "r²SCAN+rVV10": 0.98, "HSE06-D3(BJ)": 1.14, "rev-vdW-DF2": 0.77, "RPBE": 0.88}, {"member": "NH* → N* + H*", "note": "Other bonds changed too, so its value isn't this step's."}, {"member": "PH* → P* + H*", "note": "Its own record lists a doubt.", "r²SCAN+rVV10": 1.24, "HSE06-D3(BJ)": 1.32, "rev-vdW-DF2": 1.06, "RPBE": 1.08}, {"member": "SbH* → Sb* + H*", "r²SCAN+rVV10": 0.75, "HSE06-D3(BJ)": 0.88, "rev-vdW-DF2": 0.75, "RPBE": 0.78}, {"member": "SiCl₂* → SiCl* + Cl*", "r²SCAN+rVV10": 0.85, "HSE06-D3(BJ)": 0.91, "rev-vdW-DF2": 0.66, "RPBE": 0.74}, {"member": "SiH₂* → SiH* + H*", "r²SCAN+rVV10": 1.35, "HSE06-D3(BJ)": 1.48, "rev-vdW-DF2": 1.17, "RPBE": 1.27}, {"member": "SnH₂* → SnH* + H*", "r²SCAN+rVV10": 0.47, "HSE06-D3(BJ)": 0.54, "rev-vdW-DF2": 0.33, "RPBE": 0.42}], "agreement": {"margin": 0.03, "all methods but RPBE": {"on_each_member's_sign": {"agree": 10, "disagree": 0}, "on_each_pair's_order": {"agree": 41, "disagree": 1, "too_close_to_tell": 3}}, "all methods": {"on_each_member's_sign": {"agree": 10, "disagree": 0}, "on_each_pair's_order": {"agree": 40, "disagree": 2, "too_close_to_tell": 3}}, "HSE06-D3(BJ) against r²SCAN+rVV10": {"on_each_member's_sign": {"agree": 10, "disagree": 0}, "on_each_pair's_order": {"agree": 42, "disagree": 0, "too_close_to_tell": 3}, "mean_difference": 0.098, "mean_absolute_difference_as_percent_of_the_mean_size": 8.6, "mean_absolute_difference_in_changes_between_members_as_percent_of_their_mean_size": 13.1}, "rev-vdW-DF2 against r²SCAN+rVV10": {"on_each_member's_sign": {"agree": 10, "disagree": 0}, "on_each_pair's_order": {"agree": 42, "disagree": 1, "too_close_to_tell": 2}, "mean_difference": -0.148, "mean_absolute_difference_as_percent_of_the_mean_size": 11.9, "mean_absolute_difference_in_changes_between_members_as_percent_of_their_mean_size": 13.9}, "RPBE against r²SCAN+rVV10": {"on_each_member's_sign": {"agree": 10, "disagree": 0}, "on_each_pair's_order": {"agree": 42, "disagree": 1, "too_close_to_tell": 2}, "mean_difference": -0.078, "mean_absolute_difference_as_percent_of_the_mean_size": 7.1, "mean_absolute_difference_in_changes_between_members_as_percent_of_their_mean_size": 13.0}}}, {"quantity": "the reaction energy, in eV"}]}